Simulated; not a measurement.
{"series": "on α-cristobalite SiO₂(101) with 4.9 single silanols per nm²: first InMe₃ binds at O–H and loses Me as CH₄; then H₂O replaces the grafted group's Me with OH, releasing CH₄ (twice); and in this step MCl₄ binds at the grafted group's O–H and loses Cl as HCl", "what_changes": "the central atom M", "about": "These values are gathered from the members' own records, and the series may have further members that aren't given here. A pair of members is compared in the methods that have both. The methods disagree on it if two put it in opposite orders, each by more than any stated margin, and it's otherwise too close to tell if one is within that margin. Signs are counted likewise. A percentage is null where the mean size is within the margin. Agreement between methods doesn't show that they're right.", "quantities": [{"quantity": "the barrier from the lowest earlier minimum on the surface to the saddle, in eV", "methods_and_checks": [{"for": ["Si"], "about": "Plane-wave PAW DFT on slabs in VASP 6.6.1, with no zero-point terms. A learned potential proposed the structures, r²SCAN+rVV10 converged them, and any other method is a single point on those. This sort of step missed our check against measurements. Against 4 measured apparent activation energies, of silanes with silica's OH and of water with Al–CH₃, with zero-point terms added, r²SCAN+rVV10 was off by 0.27 eV on average (31% of their mean size), and too low in 2. On the same structures the error was 0.26 eV (30%) in HSE06-D3(BJ), 0.28 eV (33%) in rev-vdW-DF2, 0.48 eV (56%) in RPBE. Of 5 differences over 0.3 eV between those cases, r²SCAN+rVV10 had the right sign in 3, and was off by 0.45 eV (55%) on average. One reference was measured in supercritical CO₂, and one is our slope through two measured rates. No barrier of a metal precursor, or on a nitride, was checked. As a rough test of energies, one molecule's ligand exchanges in r²SCAN+rVV10 released this share of a whole cycle's measured heat, which includes the film's condensation: 72% for Al₂O₃. These checks, and any counts of repeated searches, are from calculations in our DFT code, another code. On our DFT code's structures for 81 cases, VASP's barriers and energies differed from that code's by a mean 0.016 eV in r²SCAN+rVV10 (1.4% of their mean size), by 0.009 eV or less in HSE06-D3(BJ) and RPBE (under 1%), and by 0.031 eV in rev-vdW-DF2 (3%). In the 38 quickest of 64 cases that were repeated whole, r²SCAN+rVV10's values differed by a median 0.013 eV (1%). But three of those searches ended with another path or site, and had values up to fourfold, or 1.5 eV, apart. RPBE has no dispersion term, so can put a state that dispersion binds, as it does a large adsorbed molecule, far too high. The methods' agreement is therefore also counted without it. A value “on a cluster” is a hybrid's on the slab, corrected to the named method on a cluster that is cut from it, and so isn't independent of that hybrid's."}, {"for": ["Ti", "Zr"], "about": "Plane-wave PAW DFT on slabs in VASP 6.6.1, with no zero-point terms. A learned potential proposed the structures, r²SCAN+rVV10 converged them, and any other method is a single point on those. This sort of step missed our check against measurements. Against 4 measured apparent activation energies, of silanes with silica's OH and of water with Al–CH₃, with zero-point terms added, r²SCAN+rVV10 was off by 0.27 eV on average (31% of their mean size), and too low in 2. On the same structures the error was 0.26 eV (30%) in HSE06-D3(BJ), 0.28 eV (33%) in rev-vdW-DF2, 0.48 eV (56%) in RPBE. Of 5 differences over 0.3 eV between those cases, r²SCAN+rVV10 had the right sign in 3, and was off by 0.45 eV (55%) on average. One reference was measured in supercritical CO₂, and one is our slope through two measured rates. No barrier of a metal precursor, or on a nitride, was checked. As a rough test of energies, one molecule's ligand exchanges in r²SCAN+rVV10 released this share of a whole cycle's measured heat, which includes the film's condensation: 72% for Al₂O₃. These checks, and any counts of repeated searches, are from calculations in our DFT code, another code. On our DFT code's structures for 81 cases, VASP's barriers and energies differed from that code's by a mean 0.016 eV in r²SCAN+rVV10 (1.4% of their mean size), by 0.009 eV or less in HSE06-D3(BJ) and RPBE (under 1%), and by 0.031 eV in rev-vdW-DF2 (3%). In the 38 quickest of 64 cases that were repeated whole, r²SCAN+rVV10's values differed by a median 0.013 eV (1%). But three of those searches ended with another path or site, and had values up to fourfold, or 1.5 eV, apart. RPBE has no dispersion term, so can put a state that dispersion binds, as it does a large adsorbed molecule, far too high. The methods' agreement is therefore also counted without it."}], "members": [{"member": "Si", "note": "Its value was withheld."}, {"member": "Ti", "note": "Its own record lists a doubt. A deeper minimum, in which a bond had already parted, isn't counted. It counts from a metastable hydroxide, unlike some other steps on grafted hydroxides, so a difference from those can be that of their forms.", "r²SCAN+rVV10": 1.08, "HSE06-D3(BJ)": 1.09, "rev-vdW-DF2": 0.96, "RPBE": 0.73}, {"member": "Zr", "note": "Its own record lists a doubt. It counts from a metastable hydroxide, unlike some other steps on grafted hydroxides, so a difference from those can be that of their forms. In such a lowest product the bridging O usually keeps an H, and the graft can gain a further bond to the surface, which the value includes.", "r²SCAN+rVV10": 1.25, "HSE06-D3(BJ)": 1.2, "rev-vdW-DF2": 1.11, "RPBE": 1.07}], "agreement": {"margin": 0.03, "all methods but RPBE": {"on_each_member's_sign": {"agree": 2, "disagree": 0}, "on_each_pair's_order": {"agree": 1, "disagree": 0}}, "all methods": {"on_each_member's_sign": {"agree": 2, "disagree": 0}, "on_each_pair's_order": {"agree": 1, "disagree": 0}}, "HSE06-D3(BJ) against r²SCAN+rVV10": {"on_each_member's_sign": {"agree": 2, "disagree": 0}, "on_each_pair's_order": {"agree": 1, "disagree": 0}, "mean_difference": -0.02, "mean_absolute_difference_as_percent_of_the_mean_size": 2.6, "mean_absolute_difference_in_changes_between_members_as_percent_of_their_mean_size": 35.3}, "rev-vdW-DF2 against r²SCAN+rVV10": {"on_each_member's_sign": {"agree": 2, "disagree": 0}, "on_each_pair's_order": {"agree": 1, "disagree": 0}, "mean_difference": -0.13, "mean_absolute_difference_as_percent_of_the_mean_size": 11.2, "mean_absolute_difference_in_changes_between_members_as_percent_of_their_mean_size": 11.8}, "RPBE against r²SCAN+rVV10": {"on_each_member's_sign": {"agree": 2, "disagree": 0}, "on_each_pair's_order": {"agree": 1, "disagree": 0}, "mean_difference": -0.265, "mean_absolute_difference_as_percent_of_the_mean_size": 22.7, "mean_absolute_difference_in_changes_between_members_as_percent_of_their_mean_size": 100.0}}}, {"quantity": "the largest rise on the whole way from the reactants to the products, any desorption included, in eV", "methods_and_checks": [{"for": ["Si"], "about": "Plane-wave PAW DFT on slabs in VASP 6.6.1, with no zero-point terms. A learned potential proposed the structures, r²SCAN+rVV10 converged them, and any other method is a single point on those. This sort of step missed our check against measurements. Against 4 measured apparent activation energies, of silanes with silica's OH and of water with Al–CH₃, with zero-point terms added, r²SCAN+rVV10 was off by 0.27 eV on average (31% of their mean size), and too low in 2. On the same structures the error was 0.26 eV (30%) in HSE06-D3(BJ), 0.28 eV (33%) in rev-vdW-DF2, 0.48 eV (56%) in RPBE. Of 5 differences over 0.3 eV between those cases, r²SCAN+rVV10 had the right sign in 3, and was off by 0.45 eV (55%) on average. One reference was measured in supercritical CO₂, and one is our slope through two measured rates. No barrier of a metal precursor, or on a nitride, was checked. As a rough test of energies, one molecule's ligand exchanges in r²SCAN+rVV10 released this share of a whole cycle's measured heat, which includes the film's condensation: 72% for Al₂O₃. These checks, and any counts of repeated searches, are from calculations in our DFT code, another code. On our DFT code's structures for 81 cases, VASP's barriers and energies differed from that code's by a mean 0.016 eV in r²SCAN+rVV10 (1.4% of their mean size), by 0.009 eV or less in HSE06-D3(BJ) and RPBE (under 1%), and by 0.031 eV in rev-vdW-DF2 (3%). In the 38 quickest of 64 cases that were repeated whole, r²SCAN+rVV10's values differed by a median 0.013 eV (1%). But three of those searches ended with another path or site, and had values up to fourfold, or 1.5 eV, apart. RPBE has no dispersion term, so can put a state that dispersion binds, as it does a large adsorbed molecule, far too high. The methods' agreement is therefore also counted without it. A value “on a cluster” is a hybrid's on the slab, corrected to the named method on a cluster that is cut from it, and so isn't independent of that hybrid's."}, {"for": ["Ti", "Zr"], "about": "Plane-wave PAW DFT on slabs in VASP 6.6.1, with no zero-point terms. A learned potential proposed the structures, r²SCAN+rVV10 converged them, and any other method is a single point on those. This sort of step missed our check against measurements. Against 4 measured apparent activation energies, of silanes with silica's OH and of water with Al–CH₃, with zero-point terms added, r²SCAN+rVV10 was off by 0.27 eV on average (31% of their mean size), and too low in 2. On the same structures the error was 0.26 eV (30%) in HSE06-D3(BJ), 0.28 eV (33%) in rev-vdW-DF2, 0.48 eV (56%) in RPBE. Of 5 differences over 0.3 eV between those cases, r²SCAN+rVV10 had the right sign in 3, and was off by 0.45 eV (55%) on average. One reference was measured in supercritical CO₂, and one is our slope through two measured rates. No barrier of a metal precursor, or on a nitride, was checked. As a rough test of energies, one molecule's ligand exchanges in r²SCAN+rVV10 released this share of a whole cycle's measured heat, which includes the film's condensation: 72% for Al₂O₃. These checks, and any counts of repeated searches, are from calculations in our DFT code, another code. On our DFT code's structures for 81 cases, VASP's barriers and energies differed from that code's by a mean 0.016 eV in r²SCAN+rVV10 (1.4% of their mean size), by 0.009 eV or less in HSE06-D3(BJ) and RPBE (under 1%), and by 0.031 eV in rev-vdW-DF2 (3%). In the 38 quickest of 64 cases that were repeated whole, r²SCAN+rVV10's values differed by a median 0.013 eV (1%). But three of those searches ended with another path or site, and had values up to fourfold, or 1.5 eV, apart. RPBE has no dispersion term, so can put a state that dispersion binds, as it does a large adsorbed molecule, far too high. The methods' agreement is therefore also counted without it."}], "members": [{"member": "Si", "note": "Its value was withheld."}, {"member": "Ti", "note": "Its own record lists a doubt. A deeper minimum, in which a bond had already parted, isn't counted. It counts from a metastable hydroxide, unlike some other steps on grafted hydroxides, so a difference from those can be that of their forms.", "r²SCAN+rVV10": 1.08, "HSE06-D3(BJ)": 1.09, "rev-vdW-DF2": 0.96, "RPBE": 0.73}, {"member": "Zr", "note": "Its own record lists a doubt. It counts from a metastable hydroxide, unlike some other steps on grafted hydroxides, so a difference from those can be that of their forms. In such a lowest product the bridging O usually keeps an H, and the graft can gain a further bond to the surface, which the value includes.", "r²SCAN+rVV10": 1.57, "HSE06-D3(BJ)": 1.48, "rev-vdW-DF2": 1.38, "RPBE": 1.07}], "agreement": {"margin": 0.03, "all methods but RPBE": {"on_each_member's_sign": {"agree": 2, "disagree": 0}, "on_each_pair's_order": {"agree": 1, "disagree": 0}}, "all methods": {"on_each_member's_sign": {"agree": 2, "disagree": 0}, "on_each_pair's_order": {"agree": 1, "disagree": 0}}, "HSE06-D3(BJ) against r²SCAN+rVV10": {"on_each_member's_sign": {"agree": 2, "disagree": 0}, "on_each_pair's_order": {"agree": 1, "disagree": 0}, "mean_difference": -0.04, "mean_absolute_difference_as_percent_of_the_mean_size": 3.8, "mean_absolute_difference_in_changes_between_members_as_percent_of_their_mean_size": 20.4}, "rev-vdW-DF2 against r²SCAN+rVV10": {"on_each_member's_sign": {"agree": 2, "disagree": 0}, "on_each_pair's_order": {"agree": 1, "disagree": 0}, "mean_difference": -0.155, "mean_absolute_difference_as_percent_of_the_mean_size": 11.7, "mean_absolute_difference_in_changes_between_members_as_percent_of_their_mean_size": 14.3}, "RPBE against r²SCAN+rVV10": {"on_each_member's_sign": {"agree": 2, "disagree": 0}, "on_each_pair's_order": {"agree": 1, "disagree": 0}, "mean_difference": -0.425, "mean_absolute_difference_as_percent_of_the_mean_size": 32.1, "mean_absolute_difference_in_changes_between_members_as_percent_of_their_mean_size": 30.6}}}, {"quantity": "the saddle's energy from the gas, in eV", "methods_and_checks": [{"for": ["Si"], "about": "Plane-wave PAW DFT on slabs in VASP 6.6.1, with no zero-point terms. A learned potential proposed the structures, r²SCAN+rVV10 converged them, and any other method is a single point on those. This sort of step missed our check against measurements. Against 4 measured apparent activation energies, of silanes with silica's OH and of water with Al–CH₃, with zero-point terms added, r²SCAN+rVV10 was off by 0.27 eV on average (31% of their mean size), and too low in 2. On the same structures the error was 0.26 eV (30%) in HSE06-D3(BJ), 0.28 eV (33%) in rev-vdW-DF2, 0.48 eV (56%) in RPBE. Of 5 differences over 0.3 eV between those cases, r²SCAN+rVV10 had the right sign in 3, and was off by 0.45 eV (55%) on average. One reference was measured in supercritical CO₂, and one is our slope through two measured rates. No barrier of a metal precursor, or on a nitride, was checked. As a rough test of energies, one molecule's ligand exchanges in r²SCAN+rVV10 released this share of a whole cycle's measured heat, which includes the film's condensation: 72% for Al₂O₃. These checks, and any counts of repeated searches, are from calculations in our DFT code, another code. On our DFT code's structures for 81 cases, VASP's barriers and energies differed from that code's by a mean 0.016 eV in r²SCAN+rVV10 (1.4% of their mean size), by 0.009 eV or less in HSE06-D3(BJ) and RPBE (under 1%), and by 0.031 eV in rev-vdW-DF2 (3%). In the 38 quickest of 64 cases that were repeated whole, r²SCAN+rVV10's values differed by a median 0.013 eV (1%). But three of those searches ended with another path or site, and had values up to fourfold, or 1.5 eV, apart. RPBE has no dispersion term, so can put a state that dispersion binds, as it does a large adsorbed molecule, far too high. The methods' agreement is therefore also counted without it. A value “on a cluster” is a hybrid's on the slab, corrected to the named method on a cluster that is cut from it, and so isn't independent of that hybrid's."}, {"for": ["Ti", "Zr"], "about": "Plane-wave PAW DFT on slabs in VASP 6.6.1, with no zero-point terms. A learned potential proposed the structures, r²SCAN+rVV10 converged them, and any other method is a single point on those. This sort of step missed our check against measurements. Against 4 measured apparent activation energies, of silanes with silica's OH and of water with Al–CH₃, with zero-point terms added, r²SCAN+rVV10 was off by 0.27 eV on average (31% of their mean size), and too low in 2. On the same structures the error was 0.26 eV (30%) in HSE06-D3(BJ), 0.28 eV (33%) in rev-vdW-DF2, 0.48 eV (56%) in RPBE. Of 5 differences over 0.3 eV between those cases, r²SCAN+rVV10 had the right sign in 3, and was off by 0.45 eV (55%) on average. One reference was measured in supercritical CO₂, and one is our slope through two measured rates. No barrier of a metal precursor, or on a nitride, was checked. As a rough test of energies, one molecule's ligand exchanges in r²SCAN+rVV10 released this share of a whole cycle's measured heat, which includes the film's condensation: 72% for Al₂O₃. These checks, and any counts of repeated searches, are from calculations in our DFT code, another code. On our DFT code's structures for 81 cases, VASP's barriers and energies differed from that code's by a mean 0.016 eV in r²SCAN+rVV10 (1.4% of their mean size), by 0.009 eV or less in HSE06-D3(BJ) and RPBE (under 1%), and by 0.031 eV in rev-vdW-DF2 (3%). In the 38 quickest of 64 cases that were repeated whole, r²SCAN+rVV10's values differed by a median 0.013 eV (1%). But three of those searches ended with another path or site, and had values up to fourfold, or 1.5 eV, apart. RPBE has no dispersion term, so can put a state that dispersion binds, as it does a large adsorbed molecule, far too high. The methods' agreement is therefore also counted without it."}], "members": [{"member": "Si", "note": "Its value was withheld."}, {"member": "Ti", "note": "Its own record lists a doubt. A deeper minimum, in which a bond had already parted, isn't counted. It counts from a metastable hydroxide, unlike some other steps on grafted hydroxides, so a difference from those can be that of their forms.", "r²SCAN+rVV10": -0.49, "HSE06-D3(BJ)": -0.51, "rev-vdW-DF2": -0.36, "RPBE": 0.3}, {"member": "Zr", "note": "Its own record lists a doubt. It counts from a metastable hydroxide, unlike some other steps on grafted hydroxides, so a difference from those can be that of their forms. In such a lowest product the bridging O usually keeps an H, and the graft can gain a further bond to the surface, which the value includes.", "r²SCAN+rVV10": -0.84, "HSE06-D3(BJ)": -0.87, "rev-vdW-DF2": -0.68, "RPBE": 0.39}], "agreement": {"margin": 0.03, "all methods but RPBE": {"on_each_member's_sign": {"agree": 2, "disagree": 0}, "on_each_pair's_order": {"agree": 1, "disagree": 0}}, "all methods": {"on_each_member's_sign": {"agree": 0, "disagree": 2}, "on_each_pair's_order": {"agree": 0, "disagree": 1}}, "HSE06-D3(BJ) against r²SCAN+rVV10": {"on_each_member's_sign": {"agree": 2, "disagree": 0}, "on_each_pair's_order": {"agree": 1, "disagree": 0}, "mean_difference": -0.025, "mean_absolute_difference_as_percent_of_the_mean_size": 3.8, "mean_absolute_difference_in_changes_between_members_as_percent_of_their_mean_size": 2.9}, "rev-vdW-DF2 against r²SCAN+rVV10": {"on_each_member's_sign": {"agree": 2, "disagree": 0}, "on_each_pair's_order": {"agree": 1, "disagree": 0}, "mean_difference": 0.145, "mean_absolute_difference_as_percent_of_the_mean_size": 21.8, "mean_absolute_difference_in_changes_between_members_as_percent_of_their_mean_size": 8.6}, "RPBE against r²SCAN+rVV10": {"on_each_member's_sign": {"agree": 0, "disagree": 2}, "on_each_pair's_order": {"agree": 0, "disagree": 1}, "mean_difference": 1.01, "mean_absolute_difference_as_percent_of_the_mean_size": 151.9, "mean_absolute_difference_in_changes_between_members_as_percent_of_their_mean_size": 125.7}}}, {"quantity": "the adsorption energy, in eV", "methods_and_checks": [{"for": ["Si"], "about": "Plane-wave PAW DFT on slabs in VASP 6.6.1, with no zero-point terms. A learned potential proposed the structures, r²SCAN+rVV10 converged them, and any other method is a single point on those. This sort of step missed our check against measurements. Against 4 measured apparent activation energies, of silanes with silica's OH and of water with Al–CH₃, with zero-point terms added, r²SCAN+rVV10 was off by 0.27 eV on average (31% of their mean size), and too low in 2. On the same structures the error was 0.26 eV (30%) in HSE06-D3(BJ), 0.28 eV (33%) in rev-vdW-DF2, 0.48 eV (56%) in RPBE. Of 5 differences over 0.3 eV between those cases, r²SCAN+rVV10 had the right sign in 3, and was off by 0.45 eV (55%) on average. One reference was measured in supercritical CO₂, and one is our slope through two measured rates. No barrier of a metal precursor, or on a nitride, was checked. As a rough test of energies, one molecule's ligand exchanges in r²SCAN+rVV10 released this share of a whole cycle's measured heat, which includes the film's condensation: 72% for Al₂O₃. These checks, and any counts of repeated searches, are from calculations in our DFT code, another code. On our DFT code's structures for 81 cases, VASP's barriers and energies differed from that code's by a mean 0.016 eV in r²SCAN+rVV10 (1.4% of their mean size), by 0.009 eV or less in HSE06-D3(BJ) and RPBE (under 1%), and by 0.031 eV in rev-vdW-DF2 (3%). In the 38 quickest of 64 cases that were repeated whole, r²SCAN+rVV10's values differed by a median 0.013 eV (1%). But three of those searches ended with another path or site, and had values up to fourfold, or 1.5 eV, apart. RPBE has no dispersion term, so can put a state that dispersion binds, as it does a large adsorbed molecule, far too high. The methods' agreement is therefore also counted without it. A value “on a cluster” is a hybrid's on the slab, corrected to the named method on a cluster that is cut from it, and so isn't independent of that hybrid's."}, {"for": ["Ti", "Zr"], "about": "Plane-wave PAW DFT on slabs in VASP 6.6.1, with no zero-point terms. A learned potential proposed the structures, r²SCAN+rVV10 converged them, and any other method is a single point on those. This sort of step missed our check against measurements. Against 4 measured apparent activation energies, of silanes with silica's OH and of water with Al–CH₃, with zero-point terms added, r²SCAN+rVV10 was off by 0.27 eV on average (31% of their mean size), and too low in 2. On the same structures the error was 0.26 eV (30%) in HSE06-D3(BJ), 0.28 eV (33%) in rev-vdW-DF2, 0.48 eV (56%) in RPBE. Of 5 differences over 0.3 eV between those cases, r²SCAN+rVV10 had the right sign in 3, and was off by 0.45 eV (55%) on average. One reference was measured in supercritical CO₂, and one is our slope through two measured rates. No barrier of a metal precursor, or on a nitride, was checked. As a rough test of energies, one molecule's ligand exchanges in r²SCAN+rVV10 released this share of a whole cycle's measured heat, which includes the film's condensation: 72% for Al₂O₃. These checks, and any counts of repeated searches, are from calculations in our DFT code, another code. On our DFT code's structures for 81 cases, VASP's barriers and energies differed from that code's by a mean 0.016 eV in r²SCAN+rVV10 (1.4% of their mean size), by 0.009 eV or less in HSE06-D3(BJ) and RPBE (under 1%), and by 0.031 eV in rev-vdW-DF2 (3%). In the 38 quickest of 64 cases that were repeated whole, r²SCAN+rVV10's values differed by a median 0.013 eV (1%). But three of those searches ended with another path or site, and had values up to fourfold, or 1.5 eV, apart. RPBE has no dispersion term, so can put a state that dispersion binds, as it does a large adsorbed molecule, far too high. The methods' agreement is therefore also counted without it."}], "members": [{"member": "Si", "note": "Its own record lists a doubt. Its barrier is out of a deeper well, in which a ligand has passed to the surface. It counts from a metastable hydroxide, unlike some other steps on grafted hydroxides, so a difference from those can be that of their forms. In such a lowest product the bridging O usually keeps an H, and the graft can gain a further bond to the surface, which the value includes.", "r²SCAN+rVV10": -0.51, "HSE06-D3(BJ)": -0.58, "rev-vdW-DF2": -0.45, "RPBE": 0.32, "ωB97M-V on a cluster": -0.56}, {"member": "Ti", "note": "Its own record lists a doubt. A deeper minimum, in which a bond had already parted, isn't counted. It counts from a metastable hydroxide, unlike some other steps on grafted hydroxides, so a difference from those can be that of their forms.", "r²SCAN+rVV10": -1.56, "HSE06-D3(BJ)": -1.6, "rev-vdW-DF2": -1.32, "RPBE": -0.44}, {"member": "Zr", "note": "Its own record lists a doubt. It counts from a metastable hydroxide, unlike some other steps on grafted hydroxides, so a difference from those can be that of their forms. In such a lowest product the bridging O usually keeps an H, and the graft can gain a further bond to the surface, which the value includes.", "r²SCAN+rVV10": -2.09, "HSE06-D3(BJ)": -2.07, "rev-vdW-DF2": -1.79, "RPBE": -0.68}], "agreement": {"margin": 0.03, "all methods but RPBE and ωB97M-V on a cluster": {"on_each_member's_sign": {"agree": 3, "disagree": 0}, "on_each_pair's_order": {"agree": 3, "disagree": 0}}, "all methods": {"on_each_member's_sign": {"agree": 2, "disagree": 1}, "on_each_pair's_order": {"agree": 3, "disagree": 0}}, "HSE06-D3(BJ) against r²SCAN+rVV10": {"on_each_member's_sign": {"agree": 3, "disagree": 0}, "on_each_pair's_order": {"agree": 3, "disagree": 0}, "mean_difference": -0.03, "mean_absolute_difference_as_percent_of_the_mean_size": 3.1, "mean_absolute_difference_in_changes_between_members_as_percent_of_their_mean_size": 5.7}, "rev-vdW-DF2 against r²SCAN+rVV10": {"on_each_member's_sign": {"agree": 3, "disagree": 0}, "on_each_pair's_order": {"agree": 3, "disagree": 0}, "mean_difference": 0.2, "mean_absolute_difference_as_percent_of_the_mean_size": 14.4, "mean_absolute_difference_in_changes_between_members_as_percent_of_their_mean_size": 15.2}, "RPBE against r²SCAN+rVV10": {"on_each_member's_sign": {"agree": 2, "disagree": 1}, "on_each_pair's_order": {"agree": 3, "disagree": 0}, "mean_difference": 1.12, "mean_absolute_difference_as_percent_of_the_mean_size": 80.8, "mean_absolute_difference_in_changes_between_members_as_percent_of_their_mean_size": 36.7}}}, {"quantity": "the reaction energy, in eV", "methods_and_checks": [{"for": ["Si"], "about": "Plane-wave PAW DFT on slabs in VASP 6.6.1, with no zero-point terms. A learned potential proposed the structures, r²SCAN+rVV10 converged them, and any other method is a single point on those. This sort of step missed our check against measurements. Against 4 measured apparent activation energies, of silanes with silica's OH and of water with Al–CH₃, with zero-point terms added, r²SCAN+rVV10 was off by 0.27 eV on average (31% of their mean size), and too low in 2. On the same structures the error was 0.26 eV (30%) in HSE06-D3(BJ), 0.28 eV (33%) in rev-vdW-DF2, 0.48 eV (56%) in RPBE. Of 5 differences over 0.3 eV between those cases, r²SCAN+rVV10 had the right sign in 3, and was off by 0.45 eV (55%) on average. One reference was measured in supercritical CO₂, and one is our slope through two measured rates. No barrier of a metal precursor, or on a nitride, was checked. As a rough test of energies, one molecule's ligand exchanges in r²SCAN+rVV10 released this share of a whole cycle's measured heat, which includes the film's condensation: 72% for Al₂O₃. These checks, and any counts of repeated searches, are from calculations in our DFT code, another code. On our DFT code's structures for 81 cases, VASP's barriers and energies differed from that code's by a mean 0.016 eV in r²SCAN+rVV10 (1.4% of their mean size), by 0.009 eV or less in HSE06-D3(BJ) and RPBE (under 1%), and by 0.031 eV in rev-vdW-DF2 (3%). In the 38 quickest of 64 cases that were repeated whole, r²SCAN+rVV10's values differed by a median 0.013 eV (1%). But three of those searches ended with another path or site, and had values up to fourfold, or 1.5 eV, apart. RPBE has no dispersion term, so can put a state that dispersion binds, as it does a large adsorbed molecule, far too high. The methods' agreement is therefore also counted without it. A value “on a cluster” is a hybrid's on the slab, corrected to the named method on a cluster that is cut from it, and so isn't independent of that hybrid's."}, {"for": ["Ti", "Zr"], "about": "Plane-wave PAW DFT on slabs in VASP 6.6.1, with no zero-point terms. A learned potential proposed the structures, r²SCAN+rVV10 converged them, and any other method is a single point on those. This sort of step missed our check against measurements. Against 4 measured apparent activation energies, of silanes with silica's OH and of water with Al–CH₃, with zero-point terms added, r²SCAN+rVV10 was off by 0.27 eV on average (31% of their mean size), and too low in 2. On the same structures the error was 0.26 eV (30%) in HSE06-D3(BJ), 0.28 eV (33%) in rev-vdW-DF2, 0.48 eV (56%) in RPBE. Of 5 differences over 0.3 eV between those cases, r²SCAN+rVV10 had the right sign in 3, and was off by 0.45 eV (55%) on average. One reference was measured in supercritical CO₂, and one is our slope through two measured rates. No barrier of a metal precursor, or on a nitride, was checked. As a rough test of energies, one molecule's ligand exchanges in r²SCAN+rVV10 released this share of a whole cycle's measured heat, which includes the film's condensation: 72% for Al₂O₃. These checks, and any counts of repeated searches, are from calculations in our DFT code, another code. On our DFT code's structures for 81 cases, VASP's barriers and energies differed from that code's by a mean 0.016 eV in r²SCAN+rVV10 (1.4% of their mean size), by 0.009 eV or less in HSE06-D3(BJ) and RPBE (under 1%), and by 0.031 eV in rev-vdW-DF2 (3%). In the 38 quickest of 64 cases that were repeated whole, r²SCAN+rVV10's values differed by a median 0.013 eV (1%). But three of those searches ended with another path or site, and had values up to fourfold, or 1.5 eV, apart. RPBE has no dispersion term, so can put a state that dispersion binds, as it does a large adsorbed molecule, far too high. The methods' agreement is therefore also counted without it."}], "members": [{"member": "Si", "note": "Its own record lists a doubt. Its barrier is out of a deeper well, in which a ligand has passed to the surface. It counts from a metastable hydroxide, unlike some other steps on grafted hydroxides, so a difference from those can be that of their forms. In such a lowest product the bridging O usually keeps an H, and the graft can gain a further bond to the surface, which the value includes.", "r²SCAN+rVV10": -0.84, "HSE06-D3(BJ)": -0.8, "rev-vdW-DF2": -0.65, "RPBE": -0.31}, {"member": "Ti", "note": "Its own record lists a doubt. A deeper minimum, in which a bond had already parted, isn't counted. It counts from a metastable hydroxide, unlike some other steps on grafted hydroxides, so a difference from those can be that of their forms.", "r²SCAN+rVV10": -0.52, "HSE06-D3(BJ)": -0.68, "rev-vdW-DF2": -0.43, "RPBE": -0.26}, {"member": "Zr", "note": "Its own record lists a doubt. In RPBE another of its products lies lower. It counts from a metastable hydroxide, unlike some other steps on grafted hydroxides, so a difference from those can be that of their forms. In such a lowest product the bridging O usually keeps an H, and the graft can gain a further bond to the surface, which the value includes.", "r²SCAN+rVV10": -0.91, "HSE06-D3(BJ)": -0.85, "rev-vdW-DF2": -0.71, "RPBE": 0.43}], "agreement": {"margin": 0.03, "all methods but RPBE": {"on_each_member's_sign": {"agree": 3, "disagree": 0}, "on_each_pair's_order": {"agree": 3, "disagree": 0}}, "all methods": {"on_each_member's_sign": {"agree": 2, "disagree": 1}, "on_each_pair's_order": {"agree": 1, "disagree": 2}}, "HSE06-D3(BJ) against r²SCAN+rVV10": {"on_each_member's_sign": {"agree": 3, "disagree": 0}, "on_each_pair's_order": {"agree": 3, "disagree": 0}, "mean_difference": -0.02, "mean_absolute_difference_as_percent_of_the_mean_size": 11.5, "mean_absolute_difference_in_changes_between_members_as_percent_of_their_mean_size": 56.4}, "rev-vdW-DF2 against r²SCAN+rVV10": {"on_each_member's_sign": {"agree": 3, "disagree": 0}, "on_each_pair's_order": {"agree": 3, "disagree": 0}, "mean_difference": 0.16, "mean_absolute_difference_as_percent_of_the_mean_size": 21.1, "mean_absolute_difference_in_changes_between_members_as_percent_of_their_mean_size": 28.2}, "RPBE against r²SCAN+rVV10": {"on_each_member's_sign": {"agree": 2, "disagree": 1}, "on_each_pair's_order": {"agree": 1, "disagree": 2}, "mean_difference": 0.71, "mean_absolute_difference_as_percent_of_the_mean_size": 93.8, "mean_absolute_difference_in_changes_between_members_as_percent_of_their_mean_size": 276.9}}}]}